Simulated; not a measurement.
{"formula": "RhSbTe4", "space_group": "P2/m", "property": "plasma frequency and Fermi velocity", "method": {"name": "r²SCAN+rVV10", "program": "The DFT code and BoltzTraP2 26.3.1", "known_error": "In our tests on 28 metals, its plasma frequencies missed the measured ones by 13% in the median and were mostly too high, most of all in the magnets Fe and FeSn, at 1.7 and 2.6 times the measured."}, "notes": ["BoltzTraP2 interpolated the bands from 927 irreducible k-points. The sums over the Fermi surface are at 300 K, without spin–orbit coupling. The plasma frequency is Drude's, unscreened. All electrons are taken to have one mean free path λ, which isn't calculated. Correlations that make electrons heavier are left out."], "structure": {"cell": {"a": 5.509, "b": 4.078, "c": 7.287, "beta": 91.95}, "sites": [["Rh", "1a", 0, 0, 0], ["Sb", "1f", 0, 0.5, 0.5], ["Te", "2m", 0.2879, 0, 0.3031], ["Te", "2n", 0.2596, 0.5, 0.8666]], "relaxed_in": "r²SCAN+rVV10", "starting_structure": "a calculated one from the Alexandria database"}, "values": {"plasma_frequency_eV": 4.09, "rms_fermi_velocity_1e5_m_per_s": 6.36, "resistivity_times_mean_free_path_1e-16_ohm_m2": 20.8, "lowest_plasma_frequency_eV": 3.76, "highest_plasma_frequency_eV": 4.4, "resistivity_times_mean_free_path_along_best_axis_1e-16_ohm_m2": 17.9, "resistivity_times_mean_free_path_along_worst_axis_1e-16_ohm_m2": 22.7}, "ground_state": {"method": "r²SCAN+rVV10", "program": "dft", "energy_above_hull_meV_per_atom": 48, "magnetic_order": "none"}, "notes_on_the_results": {"notes": ["The plasma frequency is 4.40 eV at 24° from [101], 4.08 along b and 3.76 at 8° from [10−1], with a root mean square of 4.09. On their own k-mesh, these sums have 0.43 states per eV and atom at the Fermi level.", "The resistivity times λ is 17.9 × 10⁻¹⁶ Ω m² at 25° from [101], 22.4 along b and 22.7 at 9° from [10−1], with a harmonic mean of 20.8."]}, "run_times": {"this_property": ["r²SCAN+rVV10 single point with band energies, 5 runs (6 atoms, 280 k-points): from 8 s (bands at 140 k-points) to 15 s (bands at 927 k-points) on 16 vCPUs (AMD EPYC), summing to 59 s.", "BoltzTraP2, band interpolation and Boltzmann transport, 3 runs (6 atoms, 4 bands): from 5 s (140 irreducible k-points) to 7 s (927 irreducible k-points) on 4 vCPUs (Intel Xeon), summing to 18 s.", "Together these used 17 vCPU-minutes."]}}